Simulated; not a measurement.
{"property": "how strain changes a hop's barrier", "host": "hexagonal La2O3", "formula": "La2O3", "defect": "an interstitial Pt", "symbol": "Pt_i", "method": "Plane-wave PAW DFT, in a supercell of 120 sites with one k-point away from Γ, Gaussian smearing of 0.01 eV and no symmetry, at 0 K and without vibrations, dispersion or spin–orbit coupling. The starts are the lowest form and the highest saddle of the lowest path for long-range travel that a search with elastic bands had found in r²SCAN, without strain and with an older build. r²SCAN relaxed the atoms to 0.005 eV/Å without strain, and to 0.01 at each strain of the series. The saddle, to twice those forces, came from a minimum-mode search that tested its curvature and order once but not its ends, and was mostly followed by relaxations across that mode and our own Newton steps along it. HSE06 and PBEsol each moved the atoms again, without strain. Each method has its own lattice and elastic constants, and its cutoff's middle is 570 eV in r²SCAN, 510 eV in HSE06 and 510 eV in PBEsol. Each relaxed cell was searched for lower electronic states. A strained one starts from the unstrained structure and magnetic order, so another form may come lower under strain. Dipoles come from the stress less the perfect supercell's, averaged over the defect's own symmetry. Charged formation energies have Kumagai and Oba's correction, with r²SCAN's static permittivity and its slope in the strain. Their dipoles take the band edge's own slope, in place of the program's estimated offset. A barrier is a plain difference of energies.", "known_error": "This kind missed its check against measurements. The main methods missed five measured migration volumes, all small, by 93% of their mean size on average. Only one was in a host with a gap, germanium, where r²SCAN has the right sign but over twice the size. No saddle's anisotropy was checked. A migration volume can depend on the supercell's size, mostly in oxides and Ge. In r²SCAN a larger supercell changed 13 of 77 migration volumes by over 10% and 0.5 Å³, with a median of 19% among those. Ten of them were among the 32 in oxides, and two among the five in Ge.", "definitions": "Strain and stress are positive in tension. The conventional cell's a lies along x and its b in the plane of x and y, and tensors are listed as xx, yy, zz, yz, xz and xy. The elastic dipole is minus the formation energy's slope in the strain, with the atoms' chemical potentials fixed. The relaxation volume is that energy's slope in the pressure, where 1 Å³ is 6.24 meV/GPa. It's the crystal's change of volume at a fixed number of sites. An atom's listed neighbours are only its nearest, and may leave out bonds that are over about a tenth longer. A charged defect's values depend on where its electrons go, and have the Fermi level tied to the valence band's top unless they name the conduction band. Where a strain splits either edge, dipoles and slopes take its mean. In this host two valleys of the valence band's top are nearly level, so its slope is a blend of theirs. The barrier is the saddle's energy over the lowest form's, which needn't lie beside it, and leaves out the defect's formation. The migration dipole is the saddle's less the mean over the lowest form's orientations, and a positive migration volume means that pressure raises the barrier. Under biaxial strain the crystal is a film on the named plane with a free face, and under uniaxial stress a bar along the named direction with free sides, both by linear elasticity. Slopes are for the printed orientation under each equivalent plane or direction. The series takes at each sign the one that lowers the energy most, as if the defect could turn, and does so for the form and the saddle separately, so it gives the easiest copy of this hop, which needn't be enough for long-range travel. The barrier's slopes hold only while a strain splits the lowest form's orientations by less than kT.", "notes": ["Another form lay within 0.15 eV of the lowest, and could fall below it under strain.", "This charge needn't be the stable one at a given Fermi level.", "Without strain, one such path runs only within one plane, or any equivalent one, and the search found none as low that spreads further."], "host_crystal": {"space_group": "P-3m1", "a_b_c_Å": {"r²SCAN": [3.935, 3.935, 6.127], "HSE06": [3.919, 3.919, 6.139], "PBEsol": [3.906, 3.906, 6.041]}, "volume_per_atom_Å3": {"r²SCAN": 16.43, "HSE06": 16.33, "PBEsol": 15.97}, "bulk_modulus_GPa": {"r²SCAN": 116, "HSE06": 117, "PBEsol": 117}, "elastic_constants_in_r²SCAN_GPa": {"C11": 212, "C12": 127, "C13": 85, "C14": 31, "C24": -31, "C33": 134, "C44": 64, "C56": 31, "C66": 43}, "band_gap_eV": {"r²SCAN": 4.23, "HSE06": 5.28, "PBEsol": 3.77}, "gap_under_pressure_meV_per_GPa": {"r²SCAN": 1.8, "HSE06": 5.2, "PBEsol": 2.1}}, "lowest_form": {"charge": 2, "net_spin_μB": 0, "structure_in_r²SCAN": {"point_group_within_0.1_Å": "2/m", "in_words": "One Pt lies between the sites, with 4 O at 2.07 Å and 4 La at 2.97 Å. The host's other largest moves are O by 1.01 Å, O by 1.01 Å, O by 0.41 Å and O by 0.41 Å.", "nearest_atoms_Å": ["Pt 0.00 0.00 0.00", "O 1.61 -1.10 0.70", "O -1.61 -1.10 0.70", "O 1.61 1.10 -0.70", "O -1.61 1.10 -0.70", "La 2.03 -1.23 -1.79", "La 2.03 1.23 1.79", "La -2.03 -1.23 -1.79", "La -2.03 1.23 1.79", "O 0.00 2.37 1.90", "O 0.00 -2.37 -1.90"]}, "Bader_charges_and_volumes_in_r²SCAN": "Pt +0.68 e and 15.6 Å³; the perfect host's La +2.09 e and 18.8 Å³; the perfect host's O -1.39 e and 14.8 Å³", "elastic_dipole_eV": {"r²SCAN": [11.1, 11.9, 25.5, 0.3, 0.0, 0.0], "HSE06": [13.9, 13.2, 25.4, -0.4, 0.0, 0.0], "PBEsol": [12.2, 13.8, 23.1, 0.4, 0.0, 0.0]}, "relaxation_volume_Å3": {"r²SCAN": 28.2, "HSE06": 28.5, "PBEsol": 26.8}, "relaxation_volume_with_the_Fermi_level_at_the_conduction_band_Å3": {"r²SCAN": 28.8, "HSE06": 30.2, "PBEsol": 27.5}}, "saddle": {"charge": 2, "net_spin_μB": 0, "structure_in_r²SCAN": {"point_group_within_0.1_Å": "1", "in_words": "One Pt lies between the sites, with 3 O at 1.97 to 2.02 Å and 2 La at 2.71 to 2.79 Å. One O has 1 Pt at 2.02 Å, 3 La at 2.37 to 2.49 Å and 1 La at 2.88 Å, and lies 0.78 Å from a site of O, which in the perfect crystal has 4 neighbours at a mean 2.39 Å. The host's other largest moves are La by 0.90 Å, O by 0.83 Å, O by 0.82 Å and La by 0.75 Å.", "nearest_atoms_Å": ["O -0.33 0.38 0.88", "Pt 0.33 -0.38 -0.88", "O 1.39 -0.71 -2.50", "O -1.64 -0.45 -1.37", "La -2.42 -0.71 0.97", "La -0.39 2.77 0.69", "La 1.78 -0.80 1.47", "La -0.50 0.80 -3.18", "La -0.42 0.49 3.76"]}, "Bader_charges_and_volumes_in_r²SCAN": "Pt +0.61 e and 19.5 Å³; O -1.21 e and 11.6 Å³", "elastic_dipole_eV": {"r²SCAN": [9.7, 15.5, 28.1, -7.2, 1.7, -2.1], "HSE06": [11.5, 16.7, 27.4, -6.6, 1.9, -1.8], "PBEsol": [11.2, 17.3, 26.2, -7.1, 1.7, -2.1]}, "relaxation_volume_Å3": {"r²SCAN": 31.0, "HSE06": 30.5, "PBEsol": 30.2}, "relaxation_volume_with_the_Fermi_level_at_the_conduction_band_Å3": {"r²SCAN": 31.6, "HSE06": 32.2, "PBEsol": 30.9}}, "hop": {"largest_moves_between_its_ends": "Pt by (1.0, 1.6, 0.0) Å, O by (0.2, -0.1, -1.1) Å and O by (-1.0, -0.1, -0.3) Å", "barrier_eV": {"r²SCAN": 1.89, "HSE06": 2.01, "PBEsol": 1.91}, "migration_dipole_eV": {"r²SCAN": [-1.8, 4.1, 2.6, -7.2, 1.7, -2.1], "HSE06": [-2.0, 3.1, 2.1, -6.6, 1.9, -1.8], "PBEsol": [-1.7, 4.4, 3.2, -7.1, 1.7, -2.1]}, "migration_volume_Å3": {"r²SCAN": 2.9, "HSE06": 2.1, "PBEsol": 3.4}, "slopes_of_the_barrier": {"meV_per_%_of_biaxial_strain": {"(0 0 1)": {"r²SCAN": 10, "HSE06": 14, "PBEsol": 15}}, "meV_per_%_of_strain_under_uniaxial_stress": {"[1 0 0]": {"r²SCAN": -8, "HSE06": -16, "PBEsol": -1}, "[1 1 0]": {"r²SCAN": 49, "HSE06": 53, "PBEsol": 46}, "[0 1 0]": {"r²SCAN": -35, "HSE06": -30, "PBEsol": -36}}}, "classical_rates_with_an_assumed_prefactor_of_1e13_per_s": {"at_400_°C": {"log10_of_hops_per_s": {"r²SCAN": -1.1, "HSE06": -2.0, "PBEsol": -1.3}, "factor_at_1_GPa_of_pressure": {"r²SCAN": 0.73, "HSE06": 0.8, "PBEsol": 0.69}, "range_of_the_methods_in_decades": 0.9}}}, "agreement_of_the_methods": "Each of the defect's volumes and slopes has 3 methods. Of the 9 that aren't close to zero, they agree on every sign, and their range is a median 13% of the largest size.", "series_in_r²SCAN": {"hydrostatic_pressure": {"volume_change_%": [-1.5, 0.0, 1.5], "pressure_GPa": [1.79, 0.0, -1.68], "lowest_form": {"mean_distance_from_Pt_to_its_4_nearest_O_Å": [2.071, 2.07, 2.07]}, "saddle": {"mean_distance_from_Pt_to_its_3_nearest_O_Å": [2.002, 2.003, 2.005]}, "barrier_eV": [1.928, 1.889, 1.863]}, "biaxial_strain_on_(0 0 1)": {"strain_%": [-2.0, -1.0, 0.0, 1.0, 2.0], "stress_GPa": [-5.02, -2.41, 0.0, 2.2, 4.2], "volume_change_per_unit_strain": 0.73, "lowest_form": {"mean_distance_from_Pt_to_its_4_nearest_O_Å": [2.06, 2.065, 2.07, 2.074, 2.076]}, "saddle": {"mean_distance_from_Pt_to_its_3_nearest_O_Å": [2.008, 2.004, 2.003, 2.003, 2.003]}, "barrier_eV": [1.821, 1.868, 1.889, 1.89, 1.873]}, "uniaxial_stress_along_[1 0 0]_unless_another_is_named": {"strain_%": [-1.0, 0.0, 1.0], "stress_GPa": [-0.89, 0.0, 0.87], "volume_change_per_unit_strain": 0.14, "lowest_form": {"direction": ["[1 0 0]", null, "[1 1 0]"], "mean_distance_from_Pt_to_its_4_nearest_O_Å": [2.068, 2.07, 2.07]}, "saddle": {"direction": ["[1 1 0]", null, "[0 1 0]"], "mean_distance_from_Pt_to_its_3_nearest_O_Å": [2.002, 2.003, 2.002]}, "barrier_eV": [1.849, 1.889, 1.858]}}, "run_times": ["r²SCAN relaxation and search for lower states of the perfect supercell, in the DFT code (120 atoms): 177 s on 8 vCPUs (AMD EPYC).", "r²SCAN relaxation and search for lower states, in the DFT code (121 atoms): 348 s on 8 vCPUs (AMD EPYC).", "r²SCAN relaxations and searches for lower states under strain of the perfect supercell, in the DFT code, 5 runs (120 atoms): 315 to 698 s each on 8 vCPUs (AMD EPYC).", "r²SCAN relaxations and searches for lower states under strain, in the DFT code (121 atoms): 2,426 s on 8 vCPUs (AMD EPYC).", "r²SCAN saddle search and search for lower states, in the DFT code (121 atoms): 2,910 s on 8 vCPUs (Intel Xeon).", "r²SCAN saddle searches and searches for lower states under strain, in the DFT code (121 atoms): 4,000 s on 8 vCPUs (AMD EPYC).", "HSE06 relaxation and search for lower states of the perfect supercell, in the DFT code (120 atoms): 48 s on one H200.", "HSE06 relaxation and search for lower states, in the DFT code (121 atoms): 45 s on one H100.", "HSE06 saddle search and search for lower states, in the DFT code (121 atoms): 48 s on one H100.", "PBEsol relaxation and search for lower states of the perfect supercell, in the DFT code (120 atoms): 154 s on 8 vCPUs (AMD EPYC).", "PBEsol relaxation and search for lower states, in the DFT code (121 atoms): 156 s on 8 vCPUs (AMD EPYC).", "PBEsol saddle search and search for lower states, in the DFT code (121 atoms): 1,020 s on 8 vCPUs (Intel Xeon)."]}